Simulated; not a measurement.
{"formula": "CrFeB2", "space_group": "Pmc2_1", "property": "plasma frequency and Fermi velocity", "method": {"name": "r²SCAN", "program": "The DFT code and BoltzTraP2 26.3.1", "known_error": "In our tests on 28 metals, its plasma frequencies missed the measured ones by 13% in the median and were mostly too high, most of all in the magnets Fe and FeSn, at 1.7 and 2.6 times the measured."}, "notes": ["BoltzTraP2 interpolated the bands from 490 irreducible k-points. The sums over the Fermi surface are at 300 K, without spin–orbit coupling. The plasma frequency is Drude's, unscreened. All electrons are taken to have one mean free path λ, which isn't calculated. Correlations that make electrons heavier are left out.", "These are the figures of the magnetic order that is given, and can change much with that order.", "The remaining notes are on the crystal's structure and ground state.", "The crystal lies 13 meV per atom above another structure of this formula, one from Alexandria in space group Amm2.", "r²SCAN puts the magnetic metals Cr, Fe and Co too low in energy beside many of their compounds, so one that has been made can seem unstable, most of all where that element is among its competing phases.", "r²SCAN can give a metal moments that are too large, or that the real one lacks, and can choose the wrong order."], "values": {"plasma_frequency_eV": 2.94, "rms_fermi_velocity_1e5_m_per_s": 2.58, "resistivity_times_mean_free_path_1e-16_ohm_m2": 16.0, "lowest_plasma_frequency_eV": 2.59, "highest_plasma_frequency_eV": 3.11, "resistivity_times_mean_free_path_along_best_axis_1e-16_ohm_m2": 13.9, "resistivity_times_mean_free_path_along_worst_axis_1e-16_ohm_m2": 20.8, "spin_polarisation_of_current_percent": -32}, "structure": {"cell": {"a": 2.952, "b": 4.126, "c": 5.481}, "sites": [["Cr", "2a", 0, 0.1251, 0], ["Fe", "2b", 0.5, 0.3714, 0.3499], ["B", "2a", 0, 0.3652, 0.6418], ["B", "2b", 0.5, 0.1382, 0.7091]], "relaxed_in": "r²SCAN", "starting_structure": "a calculated one from the Materials Project"}, "ground_state": {"method": "r²SCAN", "program": "dft", "energy_above_hull_meV_per_atom": 13, "magnetic_order": "ferromagnetic"}, "notes_on_the_results": {"notes": ["The plasma frequency is 3.11 eV along a, 3.10 along b and 2.59 along c, with a root mean square of 2.94.", "The resistivity times λ is 13.9 × 10⁻¹⁶ Ω m² along a, 14.8 along b and 20.8 along c, with a harmonic mean of 16.0.", "The mean plasma frequency is 1.71 eV for the majority spin and 2.39 eV for the minority spin, which add in squares. In these sums the two spins have 0.24 and 0.17 states per eV and atom, with root-mean-square velocities of 1.97 and 3.25 × 10⁵ m/s. With one relaxation time, the current's spin polarisation is 32%, in favour of the minority spin."]}, "run_times": {"this_property": ["r²SCAN single point with band energies, 3 runs (8 atoms, 1,274 k-points, spin-polarised): from 13 s (bands at 320 k-points) to 33 s (bands at 192 k-points) on 16 vCPUs, summing to 61 s.", "BoltzTraP2, band interpolation and Boltzmann transport, 2 runs (8 atoms): 6 s (11 bands, 192 irreducible k-points) and 7 s (12 bands, 490 irreducible k-points) on 4 vCPUs (AMD EPYC).", "Together these used 17 vCPU-minutes."]}}